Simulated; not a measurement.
{"formula": "MgAl3SiO6(BO3)", "space_group": "Pnma", "property": "elastic stiffness", "method": {"name": "r²SCAN, from the stresses under strains of about 1% with the atoms relaxed, at 0 K", "program": "dft", "known_error": "In our tests of r²SCAN on semiconductors and insulators without moments, the bulk modulus was typically 6% from the measured one (167 crystals), and the shear modulus 4%, mostly too high (57)."}, "notes": ["The constants are the independent ones, in Voigt's notation, with x along a and y in the plane of a and b.", "The first three moduli are a polycrystal's, as Hill's means of Reuss's and Voigt's bounds, and they give the sound speeds and the Debye temperature. The hydrostatic bulk modulus is a single crystal's, in the limit of zero pressure. The minimum conductivity is Cahill's estimate of what vibrations alone would carry in the same solid fully disordered, at high temperature, and isn't the crystal's.", "An elastically stable crystal can still have unstable vibrations.", "The remaining notes are on the crystal's structure and ground state.", "The gap in r²SCAN is typically 20 to 30% too narrow, by our tests."], "values": {"bulk_modulus_GPa": 154, "shear_modulus_GPa": 88.1, "young_modulus_GPa": 222, "poisson_ratio": 0.26, "elastically_stable": true, "elastic_constants_GPa": {"C11": 251, "C12": 55.9, "C13": 76.7, "C22": 297, "C23": 130, "C33": 349, "C44": 122, "C55": 58.7, "C66": 68.1}, "density_g_per_cm3": 2.93, "hydrostatic_bulk_modulus_GPa": 151, "bulk_modulus_bounds_GPa": [151, 158], "shear_modulus_bounds_GPa": [84.1, 92.0], "universal_anisotropy_index": 0.52, "bulk_over_shear_modulus": 1.75, "young_moduli_along_x_y_z_GPa": [231, 246, 281], "linear_compressibilities_along_x_y_z_per_TPa": [3.08, 2.18, 1.37], "longitudinal_sound_speed_km_per_s": 9.63, "transverse_sound_speed_km_per_s": 5.48, "mean_sound_speed_km_per_s": 6.09, "debye_temperature_K": 819, "minimum_lattice_thermal_conductivity_W_per_m_K": 2.3}, "structure": {"cell": {"a": 10.966, "b": 5.762, "c": 10.337}, "sites": [["Mg", "4c", 0.2186, 0.25, 0.0923], ["Al", "4a", 0, 0, 0], ["Al", "4b", 0, 0, 0.5], ["Al", "4c", 0.4476, 0.25, 0.2262], ["Si", "4c", 0.2632, 0.25, 0.4338], ["B", "4c", 0.4992, 0.25, 0.7511], ["O", "4c", 0.0031, 0.25, 0.8789], ["O", "4c", 0.0224, 0.25, 0.1187], ["O", "4c", 0.1197, 0.25, 0.4746], ["O", "4c", 0.2877, 0.25, 0.2752], ["O", "4c", 0.3995, 0.25, 0.047], ["O", "8d", 0.0015, 0.5452, 0.3193], ["O", "8d", 0.1709, 0.5222, 0.9925]], "relaxed_in": "r²SCAN", "starting_structure": "a calculated one from the Materials Project"}, "ground_state": {"method": "r²SCAN", "program": "dft", "energy_above_hull_meV_per_atom": 0, "magnetic_order": "none"}, "run_times": {"this_property": ["r²SCAN relaxation in a fixed cell for the elastic constants, 7 runs (60 atoms, 45 k-points): from 14 s (2 steps) to 78 s (5 steps) on 16 vCPUs, summing to 4.6 min."]}}